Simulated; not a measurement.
{"formula": "Sc4GaGeN2", "space_group": "P-6m2", "property": "relaxed structure and formation energy", "method": {"name": "r²SCAN", "program": "dft", "known_error": "On compounds other than oxides and halides in our tests, it missed measured formation enthalpies by 0.06 eV per atom and volumes by 1.6% on average. Its competing phases and elements may have used any of our builds. Put on one zero, their energies agreed within 0.13 meV per atom in nine of ten, but about one magnetic run in fifty ended in another state."}, "notes": ["A learned potential took the relaxation's first steps, and DFT finished it. No distortion of lower symmetry was looked for, except any that an order of spins or orbitals brings, so the crystal may be unstable against one.", "The hull is built from a list of measured and predicted phases of these elements, in the same method. Most of those were relaxed by a learned potential and then loosely by DFT, which in a few left the potential's cell as it was.", "In our tests the cohesive energies of 22 transition metals missed by 0.4 eV per atom on average, and a compound carries its elements' errors in proportion.", "The states at the Fermi level are averaged over about 0.1 eV.", "A label such as Sc1 counts that element's sites, in the structure's order.", "Our list of phases has no other structure of this formula, so none was compared."], "structure": {"cell": {"a": 3.23, "c": 13.752}, "sites": [["Sc", "2g", 0, 0, 0.3426], ["Sc", "2h", "1/3", "2/3", 0.1649], ["Ga", "1a", 0, 0, 0], ["Ge", "1d", "1/3", "2/3", 0.5], ["N", "2i", "2/3", "1/3", 0.2544]], "relaxed_in": "r²SCAN", "before_relaxation": {"source": "a calculated one from the Open Quantum Materials Database", "space_group": "P-6m2", "cell": {"a": 3.223, "c": 13.845}, "sites": [["Sc", "2g", 0, 0, 0.3414], ["Sc", "2h", "1/3", "2/3", 0.1644], ["Ga", "1a", 0, 0, 0], ["Ge", "1d", "1/3", "2/3", 0.5], ["N", "2i", "2/3", "1/3", 0.2534]]}}, "values": {"formation_energy_eV_per_atom": -1.39, "energy_above_hull_meV_per_atom": 113, "cohesive_energy_eV_per_atom": 5.44, "band_gap_eV": 0.0, "states_at_fermi_level_per_eV_per_atom": 0.42, "unenhanced_sommerfeld_coefficient_mJ_per_K2_per_mol_of_atoms": 0.98, "density_g_per_cm3": 4.68, "volume_Å3_per_atom": 15.53, "magnetic_order": "none", "dimensions_of_bonding": 3, "is_polar": false, "nearest_neighbours_Å": {"Sc–N": 2.23, "Sc–Ge": 2.86, "Sc–Ga": 2.94}, "neighbours": {"Sc1": "3 N at 2.23 Å, 3 Ge at 2.86 Å and 9 Sc (3 at 3.07 and 6 at 3.23 Å)", "Sc2": "3 N at 2.23 Å, 3 Ga at 2.94 Å and 9 Sc (3 at 3.07 and 6 at 3.23 Å)", "Ga": "6 Sc at 2.94 Å and 6 Ga at 3.23 Å [anticuboctahedron]", "Ge": "6 Sc at 2.86 Å", "N": "6 Sc at 2.23 Å [NSc₆ octahedron]"}, "shortest_distances_of_other_pairs_Å": {"Ge–Ge": 3.23}, "lowest_mixture_of_other_formulas": [{"formula": "ScN", "space_group": "Fm-3m", "share_of_atoms": 0.5, "formation_energy_eV_per_atom": -2.18, "structure_is_from": "the Materials Project"}, {"formula": "Sc11Ga2Ge8", "space_group": "I4/mmm", "share_of_atoms": 0.328, "formation_energy_eV_per_atom": -0.907, "structure_is_by_analogy": true}, {"formula": "ScGa", "space_group": "Cmcm", "share_of_atoms": 0.109, "formation_energy_eV_per_atom": -0.683, "structure_is_from": "the Materials Project"}, {"formula": "Sc3Ga5", "space_group": "Pnma", "share_of_atoms": 0.062, "formation_energy_eV_per_atom": -0.655, "structure_is_from": "the Materials Project"}], "energy_above_that_mixture_meV_per_atom": 113}, "notes_on_the_results": {"notes": ["Through its 3 N, each Sc shares edges with 3 Sc, and corners with 9 Sc (Sc–N–Sc 93 to 180°). That count leaves out Ga and Ge.", "The formation energy is relative to hcp Sc (ferromagnetic in r²SCAN, unlike the real metal; the moments lower that metal by about 40 meV per Sc atom), α-Ga, diamond Ge and N₂ molecules.", "No lower state came from starting with parallel spins."]}, "run_times": {"relaxation_and_ground_state": ["The learned potential PET-MAD, first guess at the structure, which DFT may not use (8 atoms): 12 s on 4 vCPUs (AMD EPYC).", "r²SCAN single point, 5 runs (8 atoms): from 6 s (363 k-points, light settings) to 13 s (363 k-points, spin-polarised, light settings) on 4 vCPUs (AMD EPYC), summing to 49 s.", "r²SCAN relaxation (8 atoms, 432 k-points, 5 steps): 18 s on 4 vCPUs (AMD EPYC).", "r²SCAN relaxation (8 atoms, 900 k-points, 5 steps): 14 s on 16 vCPUs (AMD EPYC).", "r²SCAN single point with band energies (8 atoms, 432 k-points, bands at 150 k-points): 19 s on 4 vCPUs (AMD EPYC).", "Together these used 10 vCPU-minutes."]}}